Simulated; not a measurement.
{"formula": "BaAl2O4", "space_group": "P6_3", "property": "point defect", "of": {"defect": "Mn on Al's site", "site_is_one_of": [["Al", "2b", "1/3", "2/3", 0.2018], ["Al", "2b", "1/3", "2/3", 0.8009], ["Al", "6c", 0.1539, 0.3281, 0.7048], ["Al", "6c", 0.1552, 0.3311, 0.3181]]}, "method": {"name": "r²SCAN supercell at one k-point, searched from several starting structures in PBEsol, corrected for its size, and set against HSE06's band edges", "program": "VASP 6.6.1, with our DFT code for the band edges and the permittivity, and pydefect 0.10.1 for the correction", "known_error": "Twenty-nine levels of Ti to Cu, nearly all in tetrahedral semiconductors, were 0.2 eV from measured ones on average, but both in gaps of over 3.5 eV were 0.8 too high; formation energies were 0.5 eV off for Schottky and Frenkel pairs, nearly all in halides, and a like calculation of neutral oxygen vacancies was 0.8 eV off."}, "notes": ["Charges from +4 to −2 were calculated, in a supercell of 112 atoms whose images lie 10.5 Å apart. There, at one mean-value k-point, away from Γ, VASP relaxed 42 defect structures with PBEsol, and then, with r²SCAN, the best at each charge that the defect held. A relaxation stops, often at its first step in the second functional, once it is predicted to gain under 4 meV more in the first or 8 meV in the second, and that gain is counted. One that runs out of steps may have up to 50 meV left. The size correction (after Kumagai and Oba) uses a static permittivity of 10.6 to 10.8 by axis. Of the four sites that Al has, only three were calculated.", "Only the nearest neighbours are listed, so longer bonds may be left out.", "The remaining notes are on the crystal's structure and ground state.", "The gap in r²SCAN is typically 20 to 30% too narrow, by our tests."], "caution": "Some of these results are doubtful; see the notes after them.", "values": {"stable_charges": null, "transition_levels": null, "formation_energy_with_fermi_level_at_valence_band_top_eV": null, "formation_energy_with_fermi_level_in_mid_gap_eV": null}, "structure": {"cell": {"a": 10.458, "c": 8.789}, "sites": [["Ba", "2a", 0, 0, 0], ["Ba", "6c", 0.0077, 0.5009, 0.0121], ["Al", "2b", "1/3", "2/3", 0.2018], ["Al", "2b", "1/3", "2/3", 0.8009], ["Al", "6c", 0.1539, 0.3281, 0.7048], ["Al", "6c", 0.1552, 0.3311, 0.3181], ["O", "2b", "1/3", "2/3", 1.0013], ["O", "6c", -0.0031, 0.8197, 0.7342], ["O", "6c", -0.0004, 0.3136, 0.8006], ["O", "6c", 0.1112, 0.3212, 0.5114], ["O", "6c", 0.1818, 0.6846, 0.7439], ["O", "6c", 0.1792, 0.5009, 0.2565]], "relaxed_in": "r²SCAN", "starting_structure": "a measured one from the Crystallography Open Database"}, "ground_state": {"method": "r²SCAN", "program": "our DFT code", "energy_above_hull_meV_per_atom": 0, "magnetic_order": "none"}, "notes_on_the_results": {"notes": ["The band edges are HSE06's, by our DFT code, 5.8 eV apart. Aligned by the mean electrostatic potential, HSE06's valence-band top lies 0.81 eV below r²SCAN's, and its conduction-band bottom 0.26 eV above r²SCAN's, whose gap is 4.74 eV with the supercell's settings. Unless it is said below, a deep level stays put while those edges move, so its depth changes by that edge's shift.", "The defect's levels aren't settled, since at a charge of +4 and +2 a run didn't finish or didn't settle.", "The study goes on without counting those runs of the defect, so none of the numbers below is settled. That leaves no calculated state at a charge of +4, though one there may be stable. It may lie far lower, so any formation energy below may be far too high, and any charge beyond those that were calculated is a guess. As the Fermi level rises through the gap, the defect's charge goes from +2 to +1, then 0, then −1. (+2/+1) lies 1.52 eV above the valence-band top and 4.28 eV below the conduction-band bottom. (+1/0) lies 2.44 eV above the valence-band top and 3.36 eV below the conduction-band bottom. (0/−1) lies 3.74 eV above the valence-band top and 2.06 eV below the conduction-band bottom.", "At a charge of +2, with two unpaired electrons and 88% of the atoms' spin on one Mn, it has 4 O at 1.69 Å, where Al had 4 O at 1.75 Å. At a charge of +1, with three unpaired electrons and 91% of the atoms' spin on one Mn, it has 4 O at 1.75 to 1.79 Å, where Al had 4 O at 1.75 Å. At a charge of 0, with four unpaired electrons and 94% of the atoms' spin on one Mn, it has 4 O at 1.85 to 1.90 Å, where Al had 4 O at 1.75 Å. At a charge of −1, with five unpaired electrons and 94% of the atoms' spin on one Mn, it has 4 O at 1.96 to 2.03 Å, where Al had 4 O at 1.75 Å.", "Formation energy, not settled: 1.10 eV with the Fermi level in mid-gap (−2.86 eV at the valence-band top and −0.96 eV at the conduction-band bottom), under the conditions of growth that favour the defect most, with chemical potentials, counted from the elements at 0 K, of −0.91 eV for Mn and −4.04 eV for Al, in equilibrium with solid Mn₃O₄, solid Ba₈Mn₈O₂₁ from the Materials Project and solid Ba₅Mn₅O₁₄ from the Materials Project. Where the energy is below zero, the defect would form until it had moved the Fermi level.", "At a charge of +1 the defect can capture an electron from the conduction-band bottom, which frees 3.36 eV. Its luminescence isn't settled, since its levels aren't, so these numbers are only for information. The atoms then move, by 5.5 amu^½ Å in mass-weighted distance, and give 1.63 eV to phonons, so the emission peaks at 1.73 eV. Of that relaxation, 0.37 eV is the correction for the cell's size, mostly for the ions' polarisation beyond it. The motion and its forces are only those within the cell. By the forces that set off that motion, the phonons' mean energy is 79 meV, and so the Huang–Rhys factor is 21. That makes the band 0.84 eV wide at half its height in the cold, and 0.89 eV at 300 K. The two states' parabolas cross 0.46 eV up, which is the classical barrier to capture without light. Any error in HSE06's gap passes into these energies.", "At a charge of +2, −1 and −2 at least one starting structure didn't settle, or rearranged the whole cell, and is left out. It didn't settle on every site, so a lower one may have been missed. Where Mn has a partly filled d or f shell, its levels are less sure, since r²SCAN misplaces such a shell."]}, "run_times": {"this_property": ["Our DFT code, r²SCAN single point (56 atoms, 3×3×3 k-mesh): 14 s on 16 vCPUs (AMD EPYC).", "Our DFT code, HSE06 single point with band energies (56 atoms, 12 k-points, bands at 1 k-point): 3.6 min on 32 vCPUs (AMD EPYC).", "Our DFT code, r²SCAN single point with band energies (56 atoms, 36 k-points, bands at 4 k-points): 24 s on 16 vCPUs (AMD EPYC).", "Our DFT code, r²SCAN DFPT Γ-point phonons, permittivity and Born charges with their ground state (56 atoms, 3×3×3 k-mesh, further k-points of its own for the field's response): 6.1 min on 16 vCPUs (AMD EPYC).", "pydefect, finite-size charge corrections, 32 runs: 2 to 4 s each on 4 vCPUs, summing to 86 s.", "Its runs, timed or not, include those on the perfect crystal, and any on an element, but not those behind its hull of competing phases."]}}